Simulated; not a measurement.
{"formula": "PdCuGa2", "space_group": "P4/mmm", "property": "optical response and colour of a metal", "method": {"name": "r²SCAN", "program": "dft", "known_error": "In our tests on 21 metals, its reflectance near 633 nm missed the measured one by 4 percentage points in the median, but by 19 to 28 in copper, TiN and AuAl₂, and in an earlier test by 38 in VN."}, "notes": ["The spectrum is that of independent particles, without local fields or spin–orbit coupling. The free electrons' damping isn't calculated, but taken as 0.1 eV. The transitions between bands are smeared by 0.1 eV, and their lifetimes, which would smooth peaks and dips, are left out.", "A reflectance is a flat surface's at normal incidence, and the colour is that of its mirror reflection in daylight. They and ε are means over polarisations. The film is free-standing and has that mean ε, and the sunlight is AM1.5G. The sphere is far smaller than the wavelength, and a value for a range is a mean over photon energy.", "r²SCAN puts the filled d bands of Cu too high, so any transitions from them begin too low, in a true metal by some tenths of an eV.", "The lowest plasmon is taken as the first energy at which ε₁ rises through zero with an ε₂ under 2, or under 5 if that zero is sharp. The strongest peak of energy loss can lie far higher. Over 8 eV ε₁ often grazes zero, so the plasmon can be many eV wide, and another zero could have counted. Its energy hasn't been tested against measurement."], "values": {"unscreened_plasma_energy_of_free_electrons_eV": 7.18, "polarisation_of_plasmon_and_onset": "none, as they are those of the mean ε", "lowest_plasmon_eV": 14.17, "interband_onset_eV": null, "reflectance_percent": {"450 nm": 64, "550 nm": 68, "633 nm": 70, "650 nm": 71}, "permittivity_at_633_nm": {"ε1": -15, "ε2": 20}, "interband_ε2": {"0.5 eV": 35, "0.75 eV": 35, "1 eV": 49, "1.25 eV": 35, "1.5 eV": 27, "2 eV": 18, "3 eV": 8.3, "5 eV": 8.4}, "plasmonic_quality_−ε1/ε2_at_633_nm": 0.76, "colour_CIELAB": {"L*": 86, "a*": 0, "b*": 4, "C*": 4}, "sunlight_absorbed_by_an_opaque_piece_percent": 28, "daylight_through_a_10_nm_film_percent": 23, "width_of_hyperbolic_range_eV": 0.0, "absorption_of_a_small_sphere_in_water_um2_per_um3": {"400 to 700 nm": 18, "700 to 1350 nm": 3.3}, "mean_interband_ε2_from_800_to_2500_nm": 36}, "structure": {"cell": {"a": 3.115, "c": 5.749}, "sites": [["Pd", "1a", 0, 0, 0], ["Cu", "1b", 0, 0, 0.5], ["Ga", "2h", 0.5, 0.5, 0.2585]], "relaxed_in": "r²SCAN", "starting_structure": "a calculated one from the Alexandria database"}, "ground_state": {"method": "r²SCAN", "program": "dft", "energy_above_hull_meV_per_atom": 98, "magnetic_order": "none"}, "notes_on_the_results": {"notes": ["The mean ε₁ first rises through zero at 4.70 eV, but with an ε₂ of 7.1 that is too damped to count as a plasmon. The lowest zero that is sharp, or has little loss, is the plasmon at 14.17 eV.", "Up to 8 eV, the mean ε₂ of the transitions between bands has local peaks of 49 at 1.0 eV and 8.7 at 5.3 eV. It is already over 1 at 0.3 eV, the lowest energy that is looked at, so no onset is given. A clear window, in which it stays under 1 just above the plasmon, is looked for only where the plasmon lies under 5 eV.", "At 633 nm, depending on the polarisation, it reflects 74% across c and 64% along c, a contrast of 10 points.", "The absorption of a small sphere of it in water has no strong, clear peak between 0.5 and 5 eV, but rises to 52 μm² per μm³ by 5 eV. The sphere's plasmon needs ε₁ near −3.5 and a small ε₂.", "From 4.55 eV to 4.73 eV, ε₁ is negative for one polarisation and positive for another. But to count as hyperbolic it has to be larger in size than ε₂ in both, and no such range is 0.05 eV wide. Within that stretch it comes nearest at 4.67 eV, where ε is −0.38 + 6.8i across c and 0.36 + 7.5i along c."]}, "run_times": {"this_property": ["r²SCAN single point with independent-particle optics (4 atoms, 980 k-points, 245-point k-mesh for the optics, 57 bands, k·p interpolation between the k-points): 50 s on 4 vCPUs (Intel Xeon)."]}}